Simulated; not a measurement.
{"property": "formation energy and charge levels of a defect in a 2D semiconductor or insulator", "host": "monolayer PdS₂ (pentagonal)", "formula": "PdS2", "defect": "Re on a site of Pd", "symbol": "Re_Pd", "series": ["Atoms on a site of Pd, in monolayer PdS₂, with what is put in changing", "Monolayers with Re on the site of a cation, with the host changing"], "method": "Plane-wave PAW DFT in our DFT code, on a free-standing monolayer that repeats only in its plane, with no symmetry and no vibrations. r²SCAN+rVV10 made 85 rough relaxations in a cell of 48 sites at one k-point, from different sites, remade bonds, random moves and net spins, and from the lowest neutral shapes among 120 relaxations in a learned potential. The search had no starts from the learned potential PET-MAD. In 3,051 other cases its starts gave a neutral form over 0.1 eV (4% of a typical gap) below the other first starts' in 1.0%, and such a form of another defect in 2.4%. That test covered only neutral states. r²SCAN+rVV10 relaxed the lowest few at each charge in the main cell of 72 sites at Γ, and HSE06, which has no dispersion here, relaxed the lowest few of those, and each charge's shape at the next. r²SCAN+rVV10 also tried HSE06's lowest. rev-vdW-DF2 relaxed only r²SCAN+rVV10's lowest, or failing that HSE06's. Each of these three functionals has its own lattice, which is held. Forces were brought under 0.025 eV/Å. The charges from −2 to +2 were tried. The screened hybrid is a single point on HSE06's structure. It is r²SCAN with a share of exact exchange that follows the sheet's calculated screening, from 7% at short range to 100% at long range. Spin–orbit coupling is only in the values that name it, which are single points with any moment along the normal. Each listed charge's lowest state in the main cell was tested by our DFT code's search for lower electronic states. A charged cell is corrected to a lone defect by our own form of the dielectric-slab correction (after Komsa and others, Phys. Rev. X 4, 031044), with r²SCAN+rVV10's static polarisabilities and the far atoms' potentials. The large cell has 180 sites.", "lab_check_and_known_error": "This kind missed its lab check for levels, sites and ionisation energies, and passed it for the type of doping. The levels were measured by tunnelling in Mo and W dichalcogenides on substrates, while these sheets are free, and are themselves uncertain by 0.1 to 0.35 eV. With spin–orbit shifts added, HSE06's one-electron levels missed 21 measured depths by 0.30 eV on average (14% of the gap, against a mark of 10%), mostly by being shallower, and ordered 87% of clearly different pairs rightly. Its charge transition levels missed 12 by 0.29 eV (15%), the screened hybrid's by 0.27 (14%), and both ordered only 55% rightly. HSE06 had the measured type of doping in 24 of 26 cases, and the site, shape or spin in 10 of 14, some of them measured on thicker crystals, and two hosts' ionisation energies missed by 3% on average. Before doubtful measurements were set aside those were 25 of 29, 10 of 15 and, for three hosts, 6%. No formation energy was checked against a measurement. In r²SCAN+rVV10, and mostly in Mo and W dichalcogenides, a cell about twice as large moved formation energies and levels by 0.02 eV on average (under 1% of the mean energy or gap), though a shallow carrier's can move by 0.2. In that functional VASP repeated 49 formation energies to 0.02 eV on average (0.7% of their mean size), and 99 levels to under 0.01 eV (0.3% of the gap). In 59 cases from across this kind, a search with three times the starts found an HSE06 state that was over 0.1 eV lower (4% of a typical gap) at 10 of 195 charges, by up to 0.85 eV, though at none in a Mo or W dichalcogenide.", "definitions": "A defect counts as named while its guests stay near their sites and no other atom leaves its own by most of a bond. Other defects of the same atoms, such as swaps, weren't searched in full. Charge transition levels are thermodynamic, between the lowest shapes and spins found at each charge, and include the weakly screened energy of charging a sheet in vacuum. Of the band gaps, only the screened hybrid's and G₀W₀'s have that energy too, so a level just beyond another method's edge (a negative depth) can be inside a free sheet's gap. The screened hybrid's depths can be a few tenths of an eV too large, as its gap is mostly wider than G₀W₀'s and lacks spin–orbit coupling. A substrate or a dielectric would narrow the gap, and make donors and acceptors shallower. A carrier spreads over the cell if its mean weight on the outer half of the atoms is over 60% of that on all. A charge that is only such a carrier isn't counted, and a method that doesn't hold a charge has no value for its levels. A defect that is positive at mid-gap acts as a donor, and one that is negative as an acceptor, while a neutral one may still be a deep trap. There two charges are given where a level lies within 0.1 eV, and a neutral defect's spread carrier counts as given up. The screening length is 2π times the in-plane polarisability. One-electron levels are Kohn–Sham eigenvalues above that method's valence band, aligned by the far atoms with no charge correction. They're among the ten bands on either side of the last filled one, less those that spread over the cell. Without spin or spin–orbit coupling each holds two electrons. HSE06's solid reservoirs have r²SCAN+rVV10's cells, which are scaled to its own minimum unless they hold layers, chains or molecules. In a limit that is rich in one of the host's elements, the monolayer sets the other's, and no further compound is considered. A method in which the monolayer is unstable against its elements has no such limits. Heights count from the bent sheet, and nearest atoms are in Å from the defect's middle, with z along the normal. Moments are Hirshfeld's. A small v is a vacancy.", "notes": ["HSE06 suits metals poorly, so its formation energies that rest on metallic Pd are less sure, though the levels don't rest on that. In HSE06, r²SCAN+rVV10 and rev-vdW-DF2 that metal has a cohesion of about 3.0, 4.4 and 4.0 eV an atom.", "HSE06 suits metals poorly, so its formation energies that rest on metallic Re are less sure, though the levels don't rest on that. In HSE06, r²SCAN+rVV10 and rev-vdW-DF2 that metal has a cohesion of about 6.8, 8.0 and 8.1 eV an atom.", "Re_Pd(+1) is counted, in r²SCAN+rVV10 and the runs that start from it, with a net spin of 0 μB.", "Re_Pd(+1) has another spin within 0.05 eV in HSE06, so its spin is undecided.", "Re_Pd(+1) bends or strains the whole cell, so its energy depends on the cell's size.", "Re_Pd(-1) is counted, in r²SCAN+rVV10 and the runs that start from it, with a net spin of 0 μB and another shape. There: One S lies 1.54 Å inwards and 0.52 Å sideways from a site of S, with 1 S at 2.17 Å, 1 Re at 2.30 Å and 1 Pd at 2.38 Å. One S lies 1.42 Å inwards and 0.45 Å sideways from a site of S, with 1 S at 2.13 Å, 1 Re at 2.24 Å and 1 Pd at 2.36 Å. One S lies 1.06 Å outwards and 1.03 Å sideways from a site of S, with 1 Re at 2.17 Å and 1 Pd at 2.37 Å. From it, that site's other neighbours are 1 S at 3.28 Å. One Re lies 0.25 Å along the normal and 0.45 Å sideways from a site of Pd, with 5 S at 2.17, 2.24, 2.30, 2.36 and 2.77 Å. The sheet bends by 0.6 Å across the cell.", "Re_Pd(-1) has another spin within 0.05 eV in HSE06, so its spin is undecided.", "At the charge +2, HSE06 didn't hold a further hole at the defect.", "In HSE06 the level to the charge -2 lies well inside the conduction band, and isn't listed."], "host_values": {"lattice_constants_Å": {"HSE06": [5.427, 5.524], "r²SCAN+rVV10": [5.407, 5.526], "rev-vdW-DF2": [5.435, 5.551]}, "bonds_in_HSE06_Å": {"S–S": [2.08], "Pd–S": [2.31, 2.32]}, "band_gap_eV": {"HSE06": 2.19, "screened hybrid": 2.76, "r²SCAN+rVV10": 1.44, "rev-vdW-DF2": 1.3, "r²SCAN+rVV10 with spin–orbit coupling": 1.41, "G₀W₀ from r²SCAN, on HSE06's structure": 2.49}, "valence_band_from_the_vacuum_eV": {"HSE06": -6.2, "screened hybrid": -6.53, "r²SCAN+rVV10": -5.75, "rev-vdW-DF2": -5.78, "r²SCAN+rVV10 with spin–orbit coupling": -5.75}, "static_screening_length_in_r²SCAN+rVV10_Å": 24.8, "formation_energy_eV_per_formula_unit": {"HSE06": -1.29, "r²SCAN+rVV10": -0.65, "rev-vdW-DF2": -0.58}}, "formation_energy_when_neutral_eV": {"from hcp Re and fcc Pd": {"HSE06": 2.58, "r²SCAN+rVV10": 2.58, "rev-vdW-DF2": 2.84, "r²SCAN+rVV10 in the large cell": 2.58}, "on the two limits": "They are lower bounds, since a guest's own compounds with the host's elements may form first, which can raise them by several eV.", "S-rich, with Re from hcp Re": {"HSE06": 1.29, "r²SCAN+rVV10": 1.93, "rev-vdW-DF2": 2.26}, "Pd-rich, with Re from hcp Re": {"HSE06": 2.58, "r²SCAN+rVV10": 2.58, "rev-vdW-DF2": 2.84}}, "charge_with_the_Fermi_level_at_mid_gap": {"HSE06": "0", "screened hybrid": "0", "r²SCAN+rVV10": "0", "rev-vdW-DF2": "0 or -1"}, "charges_stable_within_the_gap": {"HSE06": [1, 0], "screened hybrid": [1, 0, -1]}, "charge_transition_levels": [{"transition": "(+1/0)", "caution": "Some of these results are doubtful; see the notes after them.", "from_the_vacuum_eV": {"HSE06": -6.04, "screened hybrid": -5.98, "r²SCAN+rVV10": -5.8, "rev-vdW-DF2": -5.6, "r²SCAN+rVV10 with spin–orbit coupling": -5.75, "r²SCAN+rVV10 in the large cell": -5.79}, "above_the_valence_band_eV": {"HSE06": 0.16, "screened hybrid": 0.54, "r²SCAN+rVV10": -0.05, "rev-vdW-DF2": 0.18, "r²SCAN+rVV10 with spin–orbit coupling": 0.0, "r²SCAN+rVV10 in the large cell": -0.04}, "below_the_conduction_band_eV": {"HSE06": 2.02, "screened hybrid": 2.21, "r²SCAN+rVV10": 1.49, "rev-vdW-DF2": 1.12, "r²SCAN+rVV10 with spin–orbit coupling": 1.42, "r²SCAN+rVV10 in the large cell": 1.47}, "notes_on_the_results": {"caution": ["At the charge +1, r²SCAN+rVV10 has another shape or spin than HSE06, and rev-vdW-DF2 starts from that. At the charge +1 the same atoms were 0.2 eV lower as another defect, in HSE06, which isn't counted."]}}, {"transition": "(0/-1)", "caution": "Some of these results are doubtful; see the notes after them.", "from_the_vacuum_eV": {"HSE06": -3.85, "screened hybrid": -4.02, "r²SCAN+rVV10": -4.55, "rev-vdW-DF2": -5.1, "r²SCAN+rVV10 with spin–orbit coupling": -4.55, "r²SCAN+rVV10 in the large cell": -4.58}, "above_the_valence_band_eV": {"HSE06": 2.35, "screened hybrid": 2.51, "r²SCAN+rVV10": 1.2, "rev-vdW-DF2": 0.68, "r²SCAN+rVV10 with spin–orbit coupling": 1.2, "r²SCAN+rVV10 in the large cell": 1.17}, "below_the_conduction_band_eV": {"HSE06": -0.17, "screened hybrid": 0.25, "r²SCAN+rVV10": 0.23, "rev-vdW-DF2": 0.62, "r²SCAN+rVV10 with spin–orbit coupling": 0.22, "r²SCAN+rVV10 in the large cell": 0.27}, "notes_on_the_results": {"caution": ["At the charge -1, r²SCAN+rVV10 has another shape or spin than HSE06, and rev-vdW-DF2 starts from that."]}}], "agreement_of_the_methods": "HSE06, r²SCAN+rVV10 and rev-vdW-DF2 agree on the sign of the formation energy from the elements, and span 0.26 eV, or 9% of the largest. HSE06, screened hybrid, r²SCAN+rVV10 and rev-vdW-DF2 agree on its charge at mid-gap, though a level lies close to there. From the vacuum, the 4 functionals' (+1/0) levels span 0.44 eV, or 20% of HSE06's gap. From the vacuum, the 4 functionals' (0/-1) levels span 1.25 eV, or 57% of HSE06's gap.", "states": [{"charge": 1, "method": "HSE06", "net_spin_μB": 2, "structure": "One Re lies on a site of Pd, with 4 S at 2.21 (×2) and 2.33 (×2) Å. The sheet bends by 0.6 Å across the cell.", "largest_moments_μB": ["Re 1.86", "S 0.08", "S 0.08"], "Bader_charges_e": ["Re +1.12"], "one_electron_levels_in_the_gap_eV": {"HSE06": ["1.22: up, empty, 53% on S, 34% on Re, 13% on Pd", "1.96: up, empty, 54% on S, 45% on Pd", "1.56: down, empty, 43% on Re, 40% on S, 18% on Pd", "1.73: down, empty, 70% on Re, 21% on S, 9% on Pd", "1.92: down, empty, 44% on S, 41% on Re, 15% on Pd", "2.08: down, empty, 46% on S, 33% on Pd, 21% on Re"], "r²SCAN+rVV10 with spin–orbit coupling": ["1.01 (×2): empty", "1.16 (×2): empty", "1.32 (×2): empty", "1.40 (×2): empty"]}, "charge_correction_eV": 0.73, "nearest_atoms": ["Re 0.00 0.00 -0.02", "S 0.63 -2.09 0.32", "S -0.63 2.09 -0.35", "S -2.24 -0.53 0.39", "S 2.24 0.53 -0.42", "S 3.40 -0.58 0.93", "S -3.41 0.59 -0.95"], "next_states_found": [{"higher_by_eV": {"HSE06": 0.05}, "net_spin_μB": 0, "structure": "One S lies 1.27 Å inwards and 0.11 Å sideways from a site of S, with 1 S at 2.08 Å, 1 Re at 2.21 Å and 1 Pd at 2.30 Å. One S lies 1.35 Å inwards and 0.08 Å sideways from a site of S, with 1 S at 2.08 Å, 1 Re at 2.21 Å and 1 Pd at 2.29 Å. One Re lies 0.79 Å along the normal and 0.06 Å sideways from a site of Pd, with 4 S at 2.21 (×3) and 2.24 Å. The sheet bends by 0.5 Å across the cell."}, {"higher_by_eV": {"HSE06": 0.22}, "net_spin_μB": 4, "structure": "One Re lies on a site of Pd, with 4 S at 2.38 Å."}]}, {"charge": 0, "method": "HSE06", "net_spin_μB": 3, "structure": "One Re lies on a site of Pd, with 4 S at 2.32 (×2) and 2.34 (×2) Å.", "largest_moments_μB": ["Re 2.49", "S 0.07", "S 0.07", "S 0.06", "S 0.06"], "Bader_charges_e": ["Re +1.04"], "one_electron_levels_in_the_gap_eV": {"HSE06": ["0.17: up, filled, 61% on S, 20% on Re, 19% on Pd", "0.10: down, filled, 46% on S, 41% on Re, 12% on Pd", "2.08: down, empty, 46% on S, 28% on Pd, 25% on Re"], "r²SCAN+rVV10 with spin–orbit coupling": ["0.18: filled", "1.17: empty", "1.34: empty"]}, "nearest_atoms": ["Re 0.00 0.00 -0.05", "S -0.59 2.18 0.48", "S 0.59 -2.18 -0.58", "S -2.17 -0.63 0.54", "S 2.17 0.63 -0.64", "S 3.33 -0.62 0.57", "S -3.35 0.63 -0.65", "S -0.61 -3.43 0.61", "S 0.61 3.44 -0.68"], "next_states_found": [{"higher_by_eV": {"HSE06": 0.73}, "net_spin_μB": 1, "structure": "One S lies 1.37 Å inwards and 0.49 Å sideways from a site of S, with 1 S at 2.13 Å, 1 Re at 2.35 Å and 1 Pd at 2.38 Å. One S lies 1.35 Å inwards and 0.39 Å sideways from a site of S, with 1 S at 2.09 Å, 1 Re at 2.27 Å and 1 Pd at 2.36 Å. One S lies 1.11 Å outwards and 0.93 Å sideways from a site of S, with 1 Re at 2.15 Å and 1 Pd at 2.43 Å. From it, that site's other neighbours are 1 S at 3.25 Å. One Re lies 0.21 Å along the normal and 0.53 Å sideways from a site of Pd, with 5 S at 2.15, 2.27, 2.35, 2.40 and 2.63 Å and 1 Pd at 3.46 Å. The sheet bends by 0.5 Å across the cell."}]}, {"charge": -1, "method": "HSE06", "net_spin_μB": 2, "structure": "One Re lies on a site of Pd, with 4 S at 2.31 Å.", "largest_moments_μB": ["Re 1.85", "S 0.06", "S 0.06"], "Bader_charges_e": ["Re +0.87"], "one_electron_levels_in_the_gap_eV": {"HSE06": ["0.10 (×2): up, filled, 56% on S, 24% on Re, 20% on Pd", "0.66: up, filled, 43% on Re, 43% on S, 13% on Pd", "0.94: up, filled, 46% on S, 42% on Re, 12% on Pd", "0.10: down, filled, 71% on S, 28% on Pd", "0.63: down, filled, 45% on Re, 43% on S, 12% on Pd", "1.61: down, filled, 46% on Re, 40% on S, 14% on Pd"], "r²SCAN+rVV10 with spin–orbit coupling": ["0.26 (×2): filled", "0.57 (×2): filled", "1.26 (×2): empty"]}, "charge_correction_eV": 0.7, "nearest_atoms": ["Re 0.00 0.00 0.01", "S 0.61 -2.14 -0.58", "S -0.61 2.15 0.59", "S 2.14 0.63 -0.60", "S -2.14 -0.63 0.61", "S -3.34 0.61 -0.64", "S 3.34 -0.61 0.66", "S 0.59 3.41 -0.60", "S -0.59 -3.42 0.61"], "next_states_found": [{"higher_by_eV": {"HSE06": 0.04}, "net_spin_μB": 0, "structure": "One S lies 1.48 Å inwards and 0.50 Å sideways from a site of S, with 1 S at 2.14 Å, 1 Re at 2.32 Å and 1 Pd at 2.37 Å. One S lies 1.38 Å inwards and 0.42 Å sideways from a site of S, with 1 S at 2.11 Å, 1 Re at 2.25 Å and 1 Pd at 2.36 Å. One S lies 1.05 Å outwards and 1.02 Å sideways from a site of S, with 1 Re at 2.16 Å and 1 Pd at 2.35 Å. From it, that site's other neighbours are 1 S at 3.26 Å. One Re lies 0.24 Å along the normal and 0.46 Å sideways from a site of Pd, with 5 S at 2.16, 2.25, 2.32, 2.37 and 2.76 Å. The sheet bends by 0.5 Å across the cell."}, {"higher_by_eV": {"HSE06": 0.32}, "net_spin_μB": 2, "structure": "One S lies 1.44 Å inwards and 0.55 Å sideways from a site of S, with 1 S at 2.16 Å, 1 Re at 2.31 Å and 1 Pd at 2.38 Å. One S lies 1.40 Å inwards and 0.42 Å sideways from a site of S, with 1 S at 2.12 Å, 1 Re at 2.27 Å and 1 Pd at 2.37 Å. One S lies 1.01 Å outwards and 1.08 Å sideways from a site of S, with 1 Re at 2.23 Å and 1 Pd at 2.35 Å. From it, that site's other neighbours are 1 S at 3.27 Å. One Re lies 0.17 Å along the normal and 0.50 Å sideways from a site of Pd, with 5 S at 2.23, 2.27, 2.31, 2.40 and 2.66 Å. The sheet bends by 0.5 Å across the cell."}]}], "lowest_neutral_shapes_of_the_search": [{"method": "r²SCAN+rVV10, roughly, in the small cell", "above_the_lowest_eV": 0.0, "net_spin_μB": 3, "structure": "One Re lies on a site of Pd, with 4 S at 2.31 (×2) and 2.33 (×2) Å."}, {"method": "r²SCAN+rVV10, roughly, in the small cell", "above_the_lowest_eV": 0.1, "net_spin_μB": 1, "structure": "One S lies 1.41 Å inwards and 0.52 Å sideways from a site of S, with 1 S at 2.15 Å, 1 Re at 2.34 Å and 1 Pd at 2.38 Å. One S lies 1.41 Å inwards and 0.40 Å sideways from a site of S, with 1 S at 2.11 Å, 1 Re at 2.27 Å and 1 Pd at 2.37 Å. One S lies 1.10 Å outwards and 0.93 Å sideways from a site of S, with 1 Re at 2.16 Å and 1 Pd at 2.43 Å. From it, that site's other neighbours are 1 S at 3.28 Å. One Re lies 0.19 Å along the normal and 0.53 Å sideways from a site of Pd, with 5 S at 2.16, 2.27, 2.34, 2.40 and 2.64 Å and 1 Pd at 3.44 Å. The sheet bends by 0.6 Å across the cell."}, {"method": "r²SCAN+rVV10, roughly, in the small cell", "above_the_lowest_eV": 0.19, "net_spin_μB": 1, "structure": "One S lies 1.19 Å outwards and 0.39 Å sideways from a site of S, with 1 Re at 2.16 Å and 1 Pd at 2.38 Å. From it, that site's other neighbours are 1 S at 3.39 Å. One Re lies 0.51 Å inwards and 0.93 Å sideways from a site of S, with 4 S at 2.16, 2.22, 2.25 and 2.41 Å and 2 Pd at 3.04 Å. A site of Pd is empty, and around it S–S is 3.24 and 3.52 Å, against 3.19 and 3.37 Å in the perfect sheet. Those two sites are 2.33 Å apart. The sheet bends by 0.3 Å across the cell."}, {"method": "r²SCAN+rVV10, roughly, in the small cell", "above_the_lowest_eV": 0.69, "net_spin_μB": 3, "structure": "One S lies 1.18 Å outwards and 0.40 Å sideways from a site of S, with 1 Re at 2.17 Å and 1 Pd at 2.37 Å. From it, that site's other neighbours are 1 S at 3.35 Å. One Re lies 0.53 Å inwards and 0.94 Å sideways from a site of S, with 4 S at 2.17, 2.32 (×2) and 2.39 Å and 2 Pd at 2.97 and 3.30 Å. A site of Pd is empty, and around it S–S is 3.18 and 3.55 Å, against 3.19 and 3.37 Å in the perfect sheet. Those two sites are 2.33 Å apart. The sheet bends by 0.3 Å across the cell."}], "run_times": ["r²SCAN+rVV10 single point in our DFT code (48 atoms): 17 s on 4 vCPUs (AMD EPYC).", "r²SCAN+rVV10 rough relaxations of the search, up to eight in turn, in our DFT code, 20 runs (48 atoms): 82 to 1,738 s each on 4 vCPUs (AMD EPYC 9755).", "relaxations with a learned potential, and not DFT (48 atoms): 3 s on one shared H100.", "r²SCAN+rVV10 single point in our DFT code, 6 runs (72 atoms): 18 to 82 s each on 16 vCPUs (AMD EPYC, AMD EPYC 9755, Intel Xeon 6975P-C).", "r²SCAN+rVV10 relaxation in our DFT code, 12 runs (72 atoms): 63 to 294 s each on 16 vCPUs (AMD EPYC 9755, Intel Xeon 6975P-C).", "HSE06 single point in our DFT code (72 atoms): 10 s on one H200.", "HSE06 relaxation in our DFT code, 12 runs (72 atoms): 12 to 25 s each on one H100.", "HSE06 search for a lower electronic state in our DFT code, 6 runs (72 atoms): 20 to 57 s each on one H100.", "r²SCAN+rVV10 search for a lower electronic state in our DFT code, 4 runs (72 atoms): 178 to 928 s each on 16 vCPUs (AMD EPYC 9755).", "screened hybrid single point in our DFT code (72 atoms): 20 s on one H100.", "screened hybrid single point with a search for a lower electronic state in our DFT code, 4 runs (72 atoms): 50 to 73 s each on one H100.", "rev-vdW-DF2 single point in our DFT code (72 atoms): 16 s on 16 vCPUs (AMD EPYC).", "rev-vdW-DF2 relaxation with a search for a lower electronic state in our DFT code, 4 runs (72 atoms): 87 to 241 s each on 16 vCPUs (AMD EPYC 9755).", "r²SCAN+rVV10 spin–orbit single point in our DFT code (72 atoms): 13 s on one H100.", "r²SCAN+rVV10 spin–orbit single point with a search for a lower electronic state in our DFT code, 4 runs (72 atoms): 14 to 29 s each on one H100.", "r²SCAN+rVV10 single point in our DFT code (180 atoms): 10 s on one H200.", "r²SCAN+rVV10 relaxation in our DFT code, 4 runs (180 atoms): 16 to 50 s each on one H100."]}